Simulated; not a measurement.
{"formula": "CaYPt", "space_group": "P-62m", "property": "plasma frequency and Fermi velocity", "method": {"name": "r²SCAN", "program": "The DFT code and BoltzTraP2 26.3.1", "known_error": "In our tests on 28 metals, its plasma frequencies missed the measured ones by 13% in the median and were mostly too high, most of all in the magnets Fe and FeSn, at 1.7 and 2.6 times the measured."}, "notes": ["BoltzTraP2 interpolated the bands from 209 irreducible k-points. The sums over the Fermi surface are at 300 K, without spin–orbit coupling. The plasma frequency is Drude's, unscreened. All electrons are taken to have one mean free path λ, which isn't calculated. Correlations that make electrons heavier are left out.", "These are the figures of the magnetic order that is given, and can change much with that order."], "caution": "The crystal's structure or ground state is in some doubt; see the notes after the results.", "structure": {"cell": {"a": 7.608, "c": 4.611}, "sites": [["Ca", "3f", 0.4114, 0, 0], ["Y", "3g", 0.7426, 0, 0.5], ["Pt", "1a", 0, 0, 0], ["Pt", "2d", "1/3", "2/3", 0.5]], "relaxed_in": "r²SCAN", "starting_structure": "a calculated one from the Alexandria database"}, "values": {"plasma_frequency_eV": 2.48, "rms_fermi_velocity_1e5_m_per_s": 2.42, "resistivity_times_mean_free_path_1e-16_ohm_m2": 20.8, "lowest_plasma_frequency_eV": 2.04, "highest_plasma_frequency_eV": 3.17, "resistivity_times_mean_free_path_along_best_axis_1e-16_ohm_m2": 12.7, "resistivity_times_mean_free_path_along_worst_axis_1e-16_ohm_m2": 30.6, "spin_polarisation_of_current_percent": 5}, "ground_state": {"method": "r²SCAN", "program": "dft", "energy_above_hull_meV_per_atom": 71, "magnetic_order": "ferromagnetic", "kind_of_order_is_decided_in_this_method": false}, "notes_on_the_results": {"notes": ["The plasma frequency is 2.04 eV in the ab plane and 3.17 along c, with a root mean square of 2.48.", "The resistivity times λ is 30.6 × 10⁻¹⁶ Ω m² in the ab plane and 12.7 along c, with a harmonic mean of 20.8.", "The mean plasma frequency is 1.79 eV for the majority spin and 1.71 eV for the minority spin, which add in squares. In these sums the two spins have 0.56 and 0.47 states per eV and atom, with root-mean-square velocities of 2.37 and 2.47 × 10⁵ m/s. With one relaxation time, the current's spin polarisation is 5%, in favour of the majority spin.", "The remaining notes are on the crystal's structure and ground state.", "Another structure of this formula, one from OQMD in space group Pnma, lies 60 meV per atom below the crystal.", "The magnetic order is undecided, since the lowest states are too close to rank with confidence. DFT often gives a metal weak moments that the real one lacks, so this one's may not be real."]}, "run_times": {"this_property": ["r²SCAN single point with band energies, 5 runs (9 atoms, 539 k-points, spin-polarised): from 20 s (bands at 42 k-points) to 64 s (bands at 320 k-points) on 16 vCPUs, summing to 3.1 min.", "BoltzTraP2, band interpolation and Boltzmann transport, 3 runs (9 atoms, 13 bands): from 4 s (42 irreducible k-points) to 5 s (96 irreducible k-points) on 4 vCPUs (AMD EPYC), summing to 13 s.", "Together these used 51 vCPU-minutes."]}}